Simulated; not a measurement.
{"formula": "Ru2MnGa", "space_group": "Fm-3m", "property": "relaxed structure and ground state", "method": {"name": "vdW-DF-cx", "program": "VASP 6.6.1", "in_general": "The crystal is relaxed with density functional theory in VASP, a plane-wave PAW code, using vdW-DF-cx, a nonlocal van der Waals functional, with spin. DFT starts from a learned potential's guess (PET-MAD or PET-OMat) where that lies near the starting structure, and from the starting structure too where the guess goes far. A few collinear magnetic orders are tried wherever a moment survives, and the relaxation keeps the starting symmetry unless such an order lowers it. All this is at 0 K, for perfectly ordered crystals, without zero-point energy, spin–orbit coupling or a Hubbard U. VASP gives the energies, forces and stresses, and our own optimiser moves the atoms and the cell, with the stress corrected for the finite cutoff.", "caveats": ["This functional's exchange is a GGA's, which makes a magnetic insulator's gap far too narrow, or closes it. In our test rev-vdW-DF2 gave NiCl₂ 1.0 eV, where HSE06 gave 4.2."]}, "notes": ["This functional's exchange is a GGA's, which makes a magnetic insulator's gap far too narrow, or closes it. In our test rev-vdW-DF2 gave NiCl₂ 1.0 eV, where HSE06 gave 4.2."], "values": {"volume_Å3_per_atom": 13.01, "density_g_per_cm3": 10.43, "formation_energy_eV_per_atom": -0.239, "band_gap_eV": 0.0, "magnetic_order": "antiferromagnetic", "net_spin_moment_μB_per_formula_unit": 0.0, "largest_atomic_spin_moment_μB": 2.53}, "structure": {"cell": {"a": 5.927}, "sites": [["Ru", "8c", 0.25, 0.25, 0.25], ["Mn", "4a", 0, 0, 0], ["Ga", "4b", 0.5, 0.5, 0.5]], "relaxed_in": "vdW-DF-cx", "starting_structure": "a calculated one from the Materials Cloud three-dimensional crystals database, as copied in the data set Massive Atomic Diversity", "before_relaxation": {"space_group": "Fm-3m", "cell": {"a": 5.913}, "sites": [["Ru", "8c", 0.25, 0.25, 0.25], ["Mn", "4a", 0, 0, 0], ["Ga", "4b", 0.5, 0.5, 0.5]]}}, "notes_on_the_results": {"notes": ["Relaxed Ru₂MnGa: space group Fm-3m, 4 atoms in the primitive cell, 13.01 Å³ per atom, 10.43 g/cm³", "Neighbours: Ru has 4 Mn at 2.57 Å, 4 Ga at 2.57 Å and 6 Ru at 2.96 Å. Mn has 8 Ru at 2.57 Å and 6 Ga at 2.96 Å. Ga has 8 Ru at 2.57 Å and 6 Mn at 2.96 Å.", "Formation energy: −0.239 eV per atom, from hcp Ru (space group P6_3/mmc), antiferromagnetic fcc Mn (space group Fm-3m, not its usual form) and α-Ga (space group Cmce).", "Magnetism: antiferromagnetic, with no net moment. Spins are opposed in half of the Mn–Mn pairs at 4.19 Å and in all at 5.93 Å. The spins form alternating (111) layers, 3.4 Å apart. The moments within atomic spheres, whose radii are about 0.4 of each atom's shortest bond and so grow with it, are Ru ±0.03, Mn ±2.53 μB.", "This is the lowest state found from eight collinear starts. On the structure relaxed from parallel spins, rougher runs with fewer k-points give the states these energies in meV per Mn, by the share of Mn–Mn pairs that are opposed: this order (half at 4.19 Å and all at 5.93 Å), −41; 2/3 at 4.19 Å and 1/3 at 5.93 Å, −25; 2/3 at 4.19 Å and none at 5.93 Å, −19.4; parallel, 0. With each relaxed and with the full k-points, this state lies 41 meV per Mn below parallel spins. The list leaves out the state without moments, which lies at +855.", "Band gap (vdW-DF-cx): none, so it is a metal. The density of states at the Fermi level, averaged over about 0.1 eV, is 0.36 per eV per atom."]}, "run_times": {"this_calculation": ["VASP, vdW-DF-cx single point, 13 runs: from 15 s (4 atoms, 432 k-points, light settings) to 2.8 min (8 atoms, 500 k-points, spin-polarised) on 16 vCPUs, summing to 13 min.", "VASP, vdW-DF-cx single point (16 atoms, 128 k-points, spin-polarised, light settings): 2.3 min on 32 vCPUs (AMD EPYC).", "The learned potential PET-OMat, finite-difference Hessian to precondition DFT's relaxation, 3 runs: from 8 s (8 atoms) to 14 s (4 atoms) on 4 vCPUs (AMD EPYC), summing to 33 s.", "VASP, vdW-DF-cx relaxation, 3 runs (spin-polarised, 3 steps): from 1.8 min (4 atoms, 7×7×7 k-mesh) to 6.5 min (8 atoms, 500 k-points) on 16 vCPUs, summing to 11 min.", "VASP, vdW-DF-cx single point with band energies (8 atoms, 500 k-points, bands at 150 k-points, spin-polarised): 5.7 min on 16 vCPUs (Intel Xeon).", "Together these used 9.4 vCPU-hours."]}}